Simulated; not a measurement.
{"formula": "Mg2PtSi2", "space_group": "P4/mbm", "property": "Bader charges", "method": {"name": "r²SCAN, with Bader's analysis of the density", "program": "our DFT code", "known_error": "In our tests on over 100 crystals, our DFT code's and VASP's mean charges of an element differed by 0.01 e in the median, and by about 0.3 e at most, in perchlorates, where our DFT code's match a calculation with all the electrons."}, "notes": ["A Bader charge is not an oxidation state: in a salt it's usually smaller, and in an alloy it also counts how the atoms share the space.", "Our own script averages the atoms' charges, and gives any maximum of the density on a bond between two like atoms of a non-metal or metalloid to those atoms.", "Electrons between the atoms, as in an electride, count as an atom's unless the density has a maximum there.", "The values leave out spin–orbit coupling."], "caution": "The crystal's structure or ground state is in some doubt; see the notes after the results.", "structure": {"cell": {"a": 6.211, "c": 4.334}, "sites": [["Mg", "4g", 0.1754, 0.6754, 0], ["Pt", "2b", 0, 0, 0.5], ["Si", "4h", 0.3664, 0.8664, 0.5]], "relaxed_in": "r²SCAN", "starting_structure": "a calculated one from the Alexandria database"}, "values": {"mean_charges_e": {"Mg": 1.62, "Pt": -1.98, "Si": -0.63}, "mean_basin_volumes_Å3": {"Mg": 6.1, "Pt": 28.9, "Si": 21.2}}, "ground_state": {"method": "r²SCAN", "program": "our DFT code", "energy_above_hull_meV_per_atom": 28, "magnetic_order": "none"}, "notes_on_the_results": {"notes": ["The remaining notes are on the crystal's structure and ground state.", "Another structure of this formula, one from OQMD in space group C2/m, lies 19 meV per atom below the crystal."]}, "run_times": {"this_property": ["Our DFT code, r²SCAN single point with Bader charges (10 atoms, 504 k-points): 23 s on 4 vCPUs (AMD EPYC)."]}}